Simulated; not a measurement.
{"material": "amorphous SiO₂/largely crystalline HfO₂ with an oxide layer of 50% Eu and 50% Zr", "family": "dipole layers between amorphous silica and largely crystalline hafnia", "design": {"dopant": "Zr", "codopant": "Eu", "share": 50}, "added_cations_1e14_per_cm2": {"Eu": 3.63, "Zr": 3.63}, "method": "Learned potentials made this structure. NEP89 quenched the two films, and PET-MAD relaxed them, and then, with every mass set to 25 u, melted the middle of the stack at 5000 K, held it at 3200 K for 4.5 ps, cooled it to 1400 K in 9 ps and then to 100 K, and relaxed it. r²SCAN in VASP at 420 eV (PAW, Γ point, dipole correction) then relaxed it for up to 12 steps, towards 0.12 eV/Å. Atoms tagged 0 stayed where the potentials put them, and those tagged 2 moved as one body. A threshold shift is the vacuum step of a blank, which is the same stack with a layer of HfO₂, less this stack's. The learned potential is poor for open 4f shells, so it melted Y in place of Eu, and only the DFT relaxation tells the two apart. There Eu is trivalent, with its 4f electrons held in the core, so their levels are left out of the gap. Our DFT code has no PAW file of Eu, Gd or Yb with 4f in the core, so VASP calculated these cells. The undoped ones are our DFT code's.", "check_against_measurements": "This method missed its check: for six elements, differences between mean shifts were 0.32 V off, where 0.25 was allowed and predicting no change gives 0.44. That supports a large change's direction, and not its size. The other quantities are unchecked. No measured shift was compared for Eu. No measured shift was compared for Zr.", "limits": "There is no silicon channel, gate metal or fixed charge, and the layer was put at the interface by hand. The potentials have no explicit long-range electrostatics. PET-MAD's energies favour large dipoles more than r²SCAN's do, so it probably exaggerates differences between layers. The slab's free faces can set its gap. The melt's height is fixed by an assumed volume for each oxide, which the added thickness mostly repeats.", "note": "This is one small glass. Its step scatters from glass to glass by 0.6 to 1.2 V, depending on the layer, so only the mean of many is a prediction. A state's shares are of its weight inside VASP's PAW spheres, and another division would give other shares.", "zero_of_the_shifts": "The blank only adds HfO₂ to HfO₂, which should shift nothing, yet its vacuum step lies 0.26 ± 0.05 V from that of the stack with no layer, for an unknown cause. So the zero of these shifts is unsure by about that much, and those from the blank were mostly more negative than the measured ones.", "threshold_shift_of_all_cells_V": {"mean": -0.274, "standard_error": 0.07, "cells": 127, "mean_from_the_stack_with_no_layer": -0.013}, "r2SCAN": {"vacuum_step_hafnia_less_silica_eV": -1.003, "slab_gap_eV": 4.052, "highest_filled_state_shares": {"O": 0.91, "Si": 0.0, "Hf": 0.08, "Eu": 0.01, "Zr": 0.0}, "lowest_empty_state_shares": {"O": 0.12, "Si": 0.0, "Hf": 0.3, "Eu": 0.07, "Zr": 0.51}, "threshold_shift_V": -0.642, "largest_force_left_eV_per_angstrom": 0.077, "dopants": {"Eu": {"effective_coordination_number": 5.2, "oxygen_bond_angstrom": 2.307, "share_of_its_oxygens_on_Si": 0.33, "share_of_its_oxygens_on_Hf": 0.61}, "Zr": {"effective_coordination_number": 4.42, "oxygen_bond_angstrom": 2.035, "share_of_its_oxygens_on_Si": 0.18, "share_of_its_oxygens_on_Hf": 0.71}}, "Si_O_Si_bridges": 41, "oxygens_on_one_Si": 14, "O_O_bonds": 0}, "structure_from_the_learned_potentials": {"cell_angstrom": [10.5, 10.5, 29.0], "elements": "O O O O O O Si Si Si O O O Si O Si Si Si Si O O O O O Si O O O Si O O Si O O O Si O O O Si O O Si O O O O O Si Si O Si O O O O O Si O O Si O Si O Si Si Si O O Si O O O O Hf Hf O Hf Hf O O Hf O O O Hf O O O O O O O Hf O Hf O O O O O Hf Hf O O O Hf Hf Hf O Hf O Hf O O O Hf O Hf O O O O O Hf O O O O O Hf O O Hf O Hf O O O Hf O O Hf Hf O O O Eu O Zr Zr O O Zr O O O O O O O Eu Zr Eu O Eu O", "tags": "1100110000001101000110000111010110110110110000010000101110000101010101111222211212222121212221212122212221121111211212122121111222121111111122121111111111111111111111", "positions_angstrom": [[1.383, 7.098, 10.919], [3.409, 5.547, 10.608], [2.245, 6.961, 5.838], [9.739, 0.756, 5.052], [0.396, 1.872, 10.946], [6.935, 10.154, 10.188], [4.377, 3.445, 6.62], [8.325, 4.834, 6.4], [2.793, 5.748, 6.767], [3.972, 4.904, 5.988], [1.731, 2.239, 8.69], [9.006, 8.667, 5.38], [4.143, 10.263, 11.705], [0.522, 9.345, 13.195], [6.05, 4.673, 8.628], [6.979, 9.362, 11.634], [5.438, 9.182, 6.456], [8.047, 7.608, 6.177], [8.058, 1.578, 6.823], [5.219, 3.107, 12.27], [3.632, 8.059, 9.996], [2.16, 9.079, 7.589], [0.265, 2.458, 6.628], [9.608, 6.411, 8.411], [4.755, 3.789, 8.18], [6.899, 3.919, 9.774], [8.001, 5.351, 12.229], [10.286, 8.079, 13.812], [3.973, 8.956, 5.781], [7.364, 7.815, 11.241], [6.451, 1.424, 6.7], [9.394, 7.212, 12.727], [3.775, 0.969, 12.767], [10.213, 9.863, 7.259], [1.822, 5.513, 11.017], [1.104, 4.402, 10.06], [1.187, 9.284, 5.181], [5.584, 6.118, 9.267], [3.703, 2.626, 12.469], [9.506, 5.06, 7.513], [9.236, 6.307, 10.025], [1.978, 4.834, 17.522], [5.422, 9.258, 8.099], [1.712, 4.614, 7.238], [3.032, 2.526, 6.506], [6.487, 8.022, 6.05], [5.645, 2.652, 5.988], [4.044, 6.561, 9.508], [9.346, 2.083, 5.962], [3.34, 6.514, 8.079], [2.411, 8.58, 6.053], [6.914, 4.845, 7.247], [7.969, 9.921, 12.788], [8.411, 7.38, 7.786], [0.329, 9.337, 18.034], [9.995, 6.998, 18.511], [1.476, 2.779, 10.222], [0.404, 7.352, 8.182], [8.251, 6.157, 5.463], [1.647, 2.975, 7.261], [6.047, 0.08, 5.897], [2.158, 8.485, 10.604], [5.942, 1.275, 8.233], [8.508, 6.698, 11.43], [10.173, 9.781, 5.638], [5.684, 10.473, 9.17], [8.738, 3.546, 5.478], [4.432, 0.272, 10.186], [0.667, 8.96, 8.203], [2.865, 2.768, 11.093], [1.013, 9.338, 9.767], [2.73, 9.441, 11.81], [3.301, 6.279, 14.652], [2.01, 4.446, 22.416], [9.007, 4.44, 22.422], [0.258, 0.304, 22.124], [0.263, 7.029, 23.517], [7.216, 3.24, 19.616], [3.43, 4.458, 18.216], [7.261, 5.555, 22.137], [9.17, 5.214, 18.063], [7.261, 0.306, 22.131], [5.512, 5.886, 23.948], [0.242, 3.026, 21.933], [3.759, 1.776, 23.517], [5.286, 9.607, 20.195], [2.008, 0.636, 23.934], [1.706, 8.698, 15.808], [5.507, 3.074, 23.902], [1.997, 1.687, 19.907], [2.018, 8.329, 23.88], [3.777, 8.278, 21.929], [0.254, 1.778, 23.516], [9.259, 9.552, 20.244], [3.768, 7.031, 23.516], [9.122, 6.087, 16.243], [9.014, 8.326, 23.894], [9.014, 3.428, 17.082], [2.014, 5.889, 23.94], [2.001, 3.076, 23.883], [5.513, 9.691, 22.412], [0.436, 2.968, 19.86], [9.01, 0.631, 23.942], [3.762, 0.306, 22.122], [5.518, 8.328, 23.892], [5.394, 5.449, 18.23], [7.317, 2.714, 16.155], [5.513, 4.44, 22.425], [5.167, 6.755, 16.846], [3.795, 8.183, 19.856], [1.982, 9.597, 20.209], [0.174, 7.679, 16.598], [5.504, 0.631, 23.94], [10.381, 3.969, 14.551], [7.462, 4.077, 14.689], [7.257, 1.777, 23.524], [6.235, 3.418, 17.717], [9.009, 9.69, 22.415], [7.483, 1.332, 19.095], [9.016, 5.884, 23.946], [3.767, 3.027, 21.936], [1.828, 6.375, 17.029], [3.765, 5.553, 22.132], [0.205, 2.271, 15.899], [7.694, 9.616, 17.41], [3.612, 9.23, 18.012], [0.636, 4.428, 18.39], [9.0, 3.074, 23.9], [7.255, 3.024, 21.939], [2.011, 9.695, 22.409], [9.088, 3.934, 20.098], [0.259, 5.552, 22.131], [3.602, 2.99, 19.81], [2.028, 4.13, 20.392], [0.488, 8.175, 19.861], [8.22, 2.232, 12.262], [4.957, 6.645, 19.654], [4.18, 9.305, 15.015], [1.989, 4.897, 14.345], [5.422, 3.911, 20.216], [0.257, 8.277, 21.931], [7.265, 7.031, 23.524], [9.03, 0.011, 18.584], [7.267, 8.275, 21.934], [8.867, 1.289, 15.66], [0.447, 6.739, 14.55], [2.262, 10.385, 14.525], [7.368, 5.312, 18.825], [2.172, 0.292, 18.375], [9.016, 5.275, 14.34], [1.726, 0.998, 16.517], [1.766, 3.864, 16.224], [7.036, 3.571, 11.73], [6.234, 1.037, 16.05], [10.414, 1.523, 18.464], [2.07, 7.068, 19.82], [0.658, 1.436, 14.173], [5.44, 9.43, 12.207], [3.058, 3.308, 13.76], [9.394, 8.591, 15.124], [5.65, 0.016, 18.216], [3.596, 7.747, 15.97], [9.883, 0.873, 12.485], [4.014, 1.445, 18.554], [7.58, 10.052, 15.228], [1.434, 5.112, 12.493]]}, "structure_after_r2SCAN": {"cell_angstrom": [10.5, 10.5, 29.0], "elements": "O O O O O O Si Si Si O O O Si O Si Si Si Si O O O O O Si O O O Si O O Si O O O Si O O O Si O O Si O O O O O Si Si O Si O O O O O Si O O Si O Si O Si Si Si O O Si O O O O Hf Hf O Hf Hf O O Hf O O O Hf O O O O O O O Hf O Hf O O O O O Hf Hf O O O Hf Hf Hf O Hf O Hf O O O Hf O Hf O O O O O Hf O O O O O Hf O O Hf O Hf O O O Hf O O Hf Hf O O O Eu O Zr Zr O O Zr O O O O O O O Eu Zr Eu O Eu O", "tags": "1100110000001101000110000111010110110110110000010000101110000101010101111222211212222121212221212122212221121111211212122121111222121111111122121111111111111111111111", "positions_angstrom": [[1.353, 7.087, 10.952], [3.351, 5.51, 10.593], [2.245, 6.961, 5.838], [9.739, 0.756, 5.052], [0.131, 1.96, 10.764], [6.93, 10.1, 10.128], [4.377, 3.445, 6.62], [8.325, 4.834, 6.4], [2.793, 5.748, 6.767], [3.972, 4.904, 5.988], [1.731, 2.239, 8.69], [9.006, 8.667, 5.38], [4.134, 10.266, 11.668], [0.48, 9.229, 13.038], [6.05, 4.673, 8.628], [6.921, 9.247, 11.524], [5.438, 9.182, 6.456], [8.047, 7.608, 6.177], [8.058, 1.578, 6.823], [5.035, 3.196, 12.142], [3.603, 8.031, 10.023], [2.16, 9.079, 7.589], [0.265, 2.458, 6.628], [9.608, 6.411, 8.411], [4.755, 3.789, 8.18], [6.886, 3.915, 9.782], [7.942, 5.278, 12.142], [10.207, 7.992, 13.669], [3.973, 8.956, 5.781], [7.215, 7.69, 11.12], [6.451, 1.424, 6.7], [9.285, 7.19, 12.589], [3.8, 0.968, 12.731], [10.213, 9.863, 7.259], [1.759, 5.49, 10.986], [1.038, 4.432, 9.975], [1.187, 9.284, 5.181], [5.561, 6.105, 9.273], [3.576, 2.611, 12.438], [9.506, 5.06, 7.513], [9.217, 6.274, 9.992], [1.772, 4.676, 17.364], [5.422, 9.258, 8.099], [1.712, 4.614, 7.238], [3.032, 2.526, 6.506], [6.487, 8.022, 6.05], [5.645, 2.652, 5.988], [4.019, 6.534, 9.52], [9.346, 2.083, 5.962], [3.34, 6.514, 8.079], [2.411, 8.58, 6.053], [6.914, 4.845, 7.247], [7.949, 9.737, 12.654], [8.411, 7.38, 7.786], [0.158, 9.203, 17.829], [9.809, 6.865, 18.304], [1.332, 2.8, 10.171], [0.404, 7.352, 8.182], [8.251, 6.157, 5.463], [1.647, 2.975, 7.261], [6.047, 0.08, 5.897], [2.128, 8.468, 10.623], [5.942, 1.275, 8.233], [8.406, 6.627, 11.342], [10.173, 9.781, 5.638], [5.674, 10.474, 9.148], [8.738, 3.546, 5.478], [4.426, 0.282, 10.159], [0.667, 8.96, 8.203], [2.652, 2.68, 11.122], [0.994, 9.332, 9.774], [2.712, 9.458, 11.8], [3.172, 6.2, 14.423], [1.784, 4.255, 22.177], [8.781, 4.249, 22.183], [0.032, 0.113, 21.886], [0.038, 6.838, 23.278], [7.016, 3.076, 19.394], [3.224, 4.295, 18.045], [7.036, 5.364, 21.898], [8.958, 5.101, 17.877], [7.036, 0.115, 21.892], [5.287, 5.695, 23.71], [0.017, 2.835, 21.694], [3.534, 1.585, 23.278], [5.062, 9.412, 19.996], [1.782, 0.445, 23.695], [1.595, 8.557, 15.643], [5.281, 2.883, 23.663], [1.759, 1.531, 19.662], [1.793, 8.138, 23.642], [3.552, 8.087, 21.69], [0.029, 1.587, 23.277], [9.054, 9.419, 20.004], [3.542, 6.84, 23.278], [8.94, 6.004, 16.075], [8.788, 8.136, 23.655], [8.803, 3.354, 16.864], [1.788, 5.698, 23.701], [1.776, 2.885, 23.644], [5.288, 9.5, 22.174], [0.208, 2.811, 19.634], [8.784, 0.44, 23.703], [3.537, 0.115, 21.884], [5.292, 8.137, 23.653], [5.193, 5.249, 18.065], [7.14, 2.593, 15.927], [5.287, 4.249, 22.186], [4.996, 6.531, 16.663], [3.578, 7.996, 19.639], [1.777, 9.428, 20.007], [0.031, 7.558, 16.425], [5.279, 0.44, 23.701], [10.225, 3.864, 14.422], [7.291, 3.929, 14.42], [7.032, 1.586, 23.285], [6.057, 3.277, 17.494], [8.783, 9.499, 22.176], [7.322, 1.188, 18.855], [8.791, 5.693, 23.707], [3.542, 2.836, 21.697], [1.65, 6.179, 16.764], [3.54, 5.362, 21.893], [0.018, 2.139, 15.753], [7.532, 9.435, 17.196], [3.412, 9.034, 17.811], [0.409, 4.306, 18.21], [8.775, 2.883, 23.661], [7.03, 2.833, 21.7], [1.786, 9.504, 22.17], [8.873, 3.775, 19.888], [0.034, 5.361, 21.892], [3.383, 2.81, 19.604], [1.804, 3.942, 20.172], [0.276, 8.038, 19.646], [7.962, 2.035, 12.216], [4.744, 6.471, 19.457], [4.186, 9.161, 14.936], [1.829, 4.828, 14.283], [5.205, 3.73, 19.976], [0.032, 8.086, 21.692], [7.04, 6.84, 23.285], [8.842, -0.131, 18.337], [7.042, 8.084, 21.695], [8.682, 1.176, 15.494], [0.316, 6.621, 14.4], [2.178, 10.297, 14.369], [7.162, 5.149, 18.638], [1.977, 0.124, 18.175], [8.867, 5.168, 14.208], [1.548, 0.866, 16.349], [1.579, 3.675, 16.09], [6.912, 3.511, 11.747], [6.052, 0.949, 15.834], [10.188, 1.413, 18.19], [1.847, 6.922, 19.516], [0.516, 1.353, 14.03], [5.41, 9.391, 12.152], [2.935, 3.245, 13.752], [9.324, 8.518, 14.976], [5.455, -0.185, 17.982], [3.477, 7.596, 15.805], [9.757, 0.784, 12.313], [3.811, 1.277, 18.367], [7.344, 9.893, 14.99], [1.318, 4.998, 12.419]]}, "run_times": ["melt and quench of 2 cells with the learned potential PET-MAD, 64 runs (166 atoms): 3,130 to 5,239 s each on 4 vCPUs (AMD EPYC, Intel Xeon).", "r²SCAN relaxation in VASP, 128 runs (166 atoms): 823 to 12,157 s each on 16 vCPUs (AMD EPYC, Intel Xeon).", "HSE06 single point in VASP, 4 runs (166 atoms): 1,653 to 2,322 s each on 16 vCPUs (AMD EPYC, Intel Xeon)."]}